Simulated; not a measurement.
{"formula": "Na4MnN3", "space_group": "C2/c", "property": "spin–orbit splittings at the band edges", "method": {"name": "r²SCAN with spin–orbit coupling", "program": "dft", "known_error": "In our tests on 11 semiconductors with no atom heavier than tellurium, r²SCAN's split-off energies were typically 5% under the measured ones (in Carrier and Wei, arXiv:cond-mat/0403409), while its gaps are usually too narrow, and its spin splittings have had only one test against measurement (Sakano et al., arXiv:1205.3005)."}, "notes": ["The bands, and so the gap, were made self-consistent with spin–orbit coupling, with no atom moved.", "The crystal has an inversion, which with time reversal keeps every level twofold, so no band's spins are split.", "Coordinates of k are in the reciprocal axes of the conventional cell.", "The remaining notes are on the crystal's structure and ground state.", "The gap in r²SCAN is typically 20 to 30% too narrow, by our tests."], "structure": {"cell": {"a": 10.244, "b": 6.154, "c": 8.563, "beta": 117.35}, "sites": [["Na", "8f", 0.0907, 0.1794, 0.4621], ["Na", "8f", 0.2276, 0.3576, 0.1345], ["Mn", "4e", 0, 0.6178, 0.25], ["N", "4e", 0, 0.8873, 0.25], ["N", "8f", 0.16, 0.487, 0.3435]], "relaxed_in": "r²SCAN", "starting_structure": "a guess, made by putting other elements into another crystal's structure, and relaxing or resizing it with learned potentials"}, "values": {"r²SCAN_gap_without_the_coupling_eV": 1.72, "r²SCAN_gap_with_the_coupling_eV": 1.71, "valence_top_at": "near k = (0.33, 0, 0)", "conduction_bottom_at": "near k = (0.02, 0.44, 0)", "valence_spin_splitting_meV": 0, "valence_spin_splitting_coefficient_α_eV_Å": 0, "conduction_spin_splitting_meV": 0, "conduction_spin_splitting_coefficient_α_eV_Å": 0}, "ground_state": {"method": "r²SCAN", "program": "dft", "energy_above_hull_meV_per_atom": 0, "magnetic_order": "none"}, "notes_on_the_results": {"notes": ["Without the coupling, neither edge is a threefold level that lies clear of the other bands, so no split-off energy is given.", "The remaining notes are on the crystal's structure and ground state.", "The crystal's relaxation began in space group Cc with 16 atoms in the primitive cell, and ended within 0.03 Å of the higher symmetry of space group C2/c."]}, "run_times": {"this_property": ["r²SCAN+SOC single point with band energies (16 atoms, 48 k-points, with a search for the band edges over many further k-points): 15 s on 16 vCPUs (AMD EPYC)."]}}